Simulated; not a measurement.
{"formula": "EuMg2H6", "space_group": "P4/mmm", "property": "magnetic moments under pressure", "method": {"name": "r²SCAN, from cells of slightly less and more volume with the shape and atoms relaxed, at 0 K", "program": "dft", "known_error": "In our tests of r²SCAN on three strongly magnetic metals, the net moment's fall with pressure was within 12% of the measured one in two of them, but three times too small in YFe₂, and in 29 crystals whose d ln m/d ln V was 1 or more, another meta-GGA found no magnetic order in half, and typically differed by a factor of two in the rest."}, "notes": ["The remaining notes are on the crystal's structure and ground state.", "r²SCAN can make the volume of a compound of divalent Eu 5% too small.", "r²SCAN can choose the wrong magnetic order in a metal."], "caution": "The crystal's structure or ground state is in some doubt; see the notes after the results.", "structure": {"cell": {"a": 3.725, "c": 7.962}, "sites": [["Eu", "1a", 0, 0, 0], ["Mg", "2h", 0.5, 0.5, 0.2738], ["H", "1c", 0.5, 0.5, 0], ["H", "1d", 0.5, 0.5, 0.5], ["H", "4i", 0, 0.5, 0.208]], "relaxed_in": "r²SCAN", "starting_structure": "a calculated one from the Materials Project"}, "values": {"log_moment_slope_with_log_volume": 0.0, "hydrostatic_bulk_modulus_GPa": 44.8}, "ground_state": {"method": "r²SCAN", "program": "dft", "energy_above_hull_meV_per_atom": 0, "magnetic_order": "ferromagnetic", "kind_of_order_is_decided_in_this_method": false}, "notes_on_the_results": {"notes": ["With 2% less and more volume (steps of 0.02 in ln V), and the shape and atoms relaxed, in the same magnetic order, the pressure changes by +0.93 and −0.87 GPa, which is a bulk modulus of 44.8 GPa. Each 1% of volume changes a by 0.39% and c by 0.22%.", "The integral of the spin density's size, which is 0.79 μB per atom, changes by +0.01% when squeezed and by −0.01% when stretched, so d ln m/d ln V is 0.00. The net moment doesn't change.", "The remaining notes are on the crystal's structure and ground state.", "The magnetic order is undecided, since the lowest states are too close to rank with confidence.", "The gap depends on the order: in r²SCAN and on the same k-points, another state, with opposed spins and no net moment, has a gap of 0.21 eV.", "r²SCAN puts europium's filled 4f states too high, which often closes a gap, and then makes its magnetic order unreliable. In that functional the crystal's electrons nearly fill whole bands, so the real one may well be a semiconductor."]}, "run_times": {"this_property": ["r²SCAN relaxation in a fixed cell, 5 runs (9 atoms, 784 k-points, spin-polarised): from 9 s (1 step) to 12 s (3 steps) on 16 vCPUs (AMD EPYC), summing to 53 s."]}}